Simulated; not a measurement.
{"formula": "LiRaFeF6", "space_group": "P312", "property": "magnetic ground state among collinear orders", "method": {"name": "r²SCAN+U (U = 2.5 eV on Fe)", "program": "dft", "known_error": "On oxides and halides with a U in our tests, it told rightly whether a magnet has a net moment or is an antiferromagnet in 158 of 184, missed measured ordered moments by 0.3 μB on average, and gave an order to 10 of 11 that really have none."}, "notes": ["The moments are spins alone, and a site's is that within a sphere whose radius is about 0.4 of its atom's shortest bond.", "The values with spin–orbit coupling rest on a further run, with no atom moved and the spins started along c. All the others leave it out.", "Nearly all the compounds of Ra from which the hull is built are copies of like elements' compounds, so a missing competing phase is likelier than usual.", "In our tests on five chlorides and bromides, the gap in r²SCAN with a U was up to 1.5 eV too narrow. We have tested no fluoride, whose gap may be several eV too narrow."], "caution": "Some of these results are doubtful; see the notes after them.", "values": {"magnetic_order": "antiferromagnetic", "kind_of_order_is_decided_in_this_method": false, "net_moment_μB_per_formula_unit": 0.0, "site_moments_μB": {"Fe": [4.09, -4.09], "F": [0.09, -0.09]}, "with_spin_orbit": {"sizes_of_spin_moments_μB": {"Fe": 4.09}}, "without_it_on_the_same_k_points": {"sizes_of_spin_moments_μB": {"Fe": 4.09}}, "list_of_orders": [{"order": "the ground state's order (spins opposed in 2/3 of the Fe–Fe pairs at 5.30 Å and none at 5.70 Å)", "energy_meV_per_magnetic_atom": -0.3}, {"order": "spins opposed in 2/3 of the Fe–Fe pairs at 5.30 Å and all at 5.70 Å", "energy_meV_per_magnetic_atom": -0.3}, {"order": "spins opposed in none of the Fe–Fe pairs at 5.30 Å and all at 5.70 Å", "energy_meV_per_magnetic_atom": -0.2}, {"order": "parallel spins", "energy_meV_per_magnetic_atom": 0}]}, "structure": {"cell": {"a": 5.296, "c": 5.701}, "sites": [["Li", "1a", 0, 0, 0], ["Ra", "1d", "1/3", "2/3", 0.5], ["Fe", "1e", "2/3", "1/3", 0], ["F", "6l", 0.3456, 0.0627, 0.1975]], "relaxed_in": "r²SCAN+U (U = 2.5 eV on Fe)", "starting_structure": "a guess, made by putting other elements into another crystal's structure, with its cell estimated from like compounds, by learned potentials and a fit to DFT's volumes"}, "ground_state": {"method": "r²SCAN+U", "program": "dft", "energy_above_hull_meV_per_atom": 26}, "notes_on_the_results": {"notes": ["By their coarse meshes of k-points, the list's energies can be several meV off.", "The lowest orders that were compared lie within 1 meV per magnetic atom of each other, so in this method the crystal would order only below about 10 K, if at all, unless other pairs of spins couple more strongly.", "The magnetic order is undecided, since the lowest states are too close to rank with confidence. One of them has a net moment of 5.0 μB per formula unit, and the values are for another. Spins are opposed in 2/3 of the Fe–Fe pairs at 5.30 Å and in none at 5.70 Å. The spins form alternating (100) layers, 4.6 Å apart.", "This is the lowest state found from five collinear starts. The list's distances and energies, per Fe, are from rougher runs with fewer k-points, on the structure relaxed from parallel spins. With the full k-points, and relaxed only where that promised a gain, this state lies 0.3 meV per Fe below parallel spins. Relaxing this order promised next to no gain, so its structure is the one to which the parallel start relaxed. In the rougher runs, an opposed order at −0.2 meV per Fe has a gap in r²SCAN+U that is 0.06 eV wider than parallel spins'. The list leaves out the state without moments, which lies at +3548."]}}